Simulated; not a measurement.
{"material": "amorphous Sn₇₃Ga₂₇ oxide", "family": "amorphous oxide semiconductors", "design": {"base": "Sn", "second": "Ga", "second_percent": 27, "third": null, "third_percent": 0, "fourth": null, "fourth_percent": 0}, "nominal_atomic_percent": {"Ga": 9.42, "O": 65.1, "Sn": 25.48}, "method": "One cell of this glass, which learned potentials quenched from the melt and DFT then relaxed. One cell's values scatter about the glass's. Springs kept the hot anions from pairing. So fast a quench leaves more disorder than a real glass has, and the composition may really crystallise or unmix. VASP then calculated the cells in r²SCAN+rVV10 at one k-point, without spin. A cell counts as relaxed if no force is over 0.15 eV/Å. A learned potential proposes how the ions follow a strain or a field, and directions in which it slides are pinned. That can leave one cell's modulus a fifth too high. The moduli are Voigt's averages, an upper bound. Neighbours are counted within 1.32 times the cation's usual distance to its three nearest anions, and their means are over the cations. The mean bond length averages each kind of bond's median. The formation energy is from the elements' crystals and molecules, whose runs had their own cutoff and k-meshes, with no correction. The electrons' responses are plain r²SCAN's. ε∞ is from our DFT code, by perturbation theory on a 3×3×3 mesh, with the cells as VASP had relaxed them. The ions' part of κ is VASP's, with Born charges from a finite field at one k-point. The spectrum is VASP's, of independent electrons on a 3×3×3 mesh, with the empty bands raised by HSE06's shift. Tauc's line is fitted where α is 30,000 to 200,000 per cm, and no gap is given where it ends well below the cells' lowest transitions. The index is at 633 nm, from our DFT code's ε∞, with that spectrum's dispersion.", "check_against_measurements": {"summary": "Against measurements on dense films and bulk glasses of oxides and oxynitrides, this method's mean error, and its root-mean-square error in a change, were: density 1% low and 5% (45 cases); Young's modulus 18% low and 21% (29 cases); index 1% high and 3% (34 cases); dielectric constant κ 3% low and 37% (76 cases); Tauc gap 13% low and 23% (31 cases, and 1 with no value). Over amorphous materials of all sorts, they were 1% high and 2% for 50 bond lengths, and 1% high and 13% for 53 coordination numbers. No formation energy or thermal conductivity was compared. Those cases had ε∞ from VASP's finite field at one k-point, so the index and κ with our DFT code's ε∞ haven't been compared with measurements.", "properties": {"density": {"bar": "met", "least_change_taken_as_resolved": "12%"}, "Young's modulus": {"bar": "missed, with an error in a change of 21% (23% among films), against a bar of 11% and 64% for predicting no change", "least_change_taken_as_resolved": "26%"}, "refractive index": {"bar": "missed, with an error in a change of 4.1% among films, against a bar of 3.5% and 19% for predicting no change", "least_change_taken_as_resolved": "7%"}, "dielectric constant κ": {"bar": "missed, with an error in a change of 37% (45% among films), against a bar of 15% and 90% for predicting no change", "least_change_taken_as_resolved": "57%"}, "mean bond length": {"bar": "missed, with an error in a change of 2.7% among films, against a bar of 2% and 22% for predicting no change", "least_change_taken_as_resolved": "4%"}, "mean coordination number": {"bar": "missed, with an error in a change of 13% (15% among films), against a bar of 10% and 69% for predicting no change", "least_change_taken_as_resolved": "17%"}}}, "atoms_in_the_cell": {"Ga": 10, "O": 67, "Sn": 26}, "density_g_per_cm3": 6.403, "youngs_modulus_gpa": 137.682, "mean_coordination": 5.75, "mean_bond_length_angstrom": 2.033, "formation_energy_ev_per_atom": -1.808, "static_dielectric_constant": 14.978, "refractive_index": 2.111, "bulk_modulus_gpa": 107.02, "shear_modulus_gpa": 53.549, "electronic_dielectric_constant": 4.244, "hse06_gap_between_levels_at_gamma_ev": 2.333, "failures": [], "structure_from_the_learned_potential": {"cubic_cell_side_angstrom": 10.807, "positions_angstrom": {"Ga": [[6.849, 3.868, 10.292], [3.919, 2.659, 3.344], [8.66, 3.523, 7.269], [3.78, 0.109, 1.063], [0.62, 9.977, 0.284], [6.984, 6.52, 1.805], [5.009, 1.378, 9.135], [5.004, 4.691, 1.714], [10.223, 1.268, 5.934], [3.686, 7.712, 1.171]], "O": [[10.113, 10.305, 6.505], [3.927, 8.23, 7.43], [5.742, 10.595, 1.053], [2.533, 6.949, 2.612], [10.625, 3.289, 2.433], [6.728, 1.803, 10.12], [2.38, 10.386, 10.527], [1.742, 9.794, 8.112], [7.218, 7.199, 3.631], [4.767, 5.835, 7.974], [10.714, 7.243, 5.519], [2.337, 2.974, 1.775], [5.687, 10.749, 3.952], [1.353, 7.071, 7.871], [2.559, 7.624, 10.421], [4.992, 3.533, 9.455], [4.845, 8.27, 10.6], [3.859, 3.937, 6.591], [3.201, 1.784, 8.264], [6.958, 7.801, 8.781], [1.255, 2.495, 10.06], [5.077, 10.297, 9.08], [0.757, 5.498, 3.723], [8.011, 1.871, 3.028], [5.361, 6.059, 5.434], [9.74, 6.212, 9.85], [2.23, 4.964, 9.057], [8.389, 0.275, 0.933], [7.493, 6.581, 6.572], [5.21, 2.786, 1.881], [8.146, 3.101, 0.699], [7.822, 0.671, 6.089], [7.11, 3.862, 6.178], [0.013, 8.376, 10.535], [2.219, 2.611, 4.369], [0.637, 5.853, 0.857], [9.661, 5.13, 7.268], [5.035, 6.719, 2.171], [9.492, 8.275, 7.756], [6.782, 4.662, 3.019], [5.175, 2.665, 4.659], [3.391, 4.938, 0.677], [6.636, 9.08, 6.239], [6.261, 5.282, 0.478], [3.439, 9.346, 2.082], [3.986, 1.586, 10.741], [7.881, 10.314, 9.135], [3.754, 4.634, 3.247], [8.468, 9.65, 3.827], [2.616, 6.611, 5.391], [7.446, 4.537, 8.663], [9.741, 3.002, 5.784], [3.806, 0.552, 5.742], [9.208, 2.127, 8.304], [10.636, 0.897, 4.138], [1.741, 9.231, 4.788], [1.434, 4.259, 6.472], [4.665, 8.439, 4.425], [5.786, 1.949, 7.497], [10.555, 0.227, 9.779], [0.278, 0.245, 1.757], [1.021, 1.436, 6.894], [10.568, 8.286, 2.465], [7.723, 8.036, 0.799], [8.721, 5.749, 1.7], [3.163, 0.857, 2.8], [9.047, 4.992, 4.297]], "Sn": [[1.121, 1.799, 2.841], [8.577, 6.518, 8.274], [0.968, 7.567, 3.856], [4.05, 6.52, 4.035], [6.709, 1.535, 1.434], [5.703, 7.434, 7.151], [8.273, 9.83, 7.204], [2.708, 2.336, 6.294], [3.522, 10.087, 4.125], [0.558, 8.675, 6.845], [3.022, 3.372, 10.225], [3.425, 9.027, 9.167], [8.766, 1.194, 9.943], [10.67, 4.913, 5.497], [2.779, 5.646, 7.17], [9.284, 0.224, 2.794], [1.835, 4.89, 2.135], [5.609, 4.024, 7.545], [6.555, 9.232, 10.329], [8.734, 3.887, 2.54], [1.406, 0.949, 8.833], [1.038, 6.462, 9.781], [6.657, 9.007, 4.179], [5.912, 1.166, 5.624], [9.744, 7.234, 0.963], [7.195, 5.463, 4.86]]}}, "structure_relaxed_by_dft": {"cubic_cell_side_angstrom": 10.799, "positions_angstrom": {"Ga": [[6.825, 3.858, 10.287], [3.932, 2.661, 3.35], [8.657, 3.529, 7.271], [3.775, 0.108, 1.063], [0.625, 9.959, 0.278], [6.982, 6.528, 1.803], [5.002, 1.369, 9.117], [5.012, 4.699, 1.725], [10.177, 1.262, 5.93], [3.677, 7.691, 1.166]], "O": [[10.116, 10.279, 6.501], [3.932, 8.25, 7.418], [5.741, 10.576, 1.055], [2.523, 6.952, 2.618], [10.611, 3.284, 2.453], [6.725, 1.792, 10.118], [2.386, 10.371, 10.522], [1.735, 9.776, 8.105], [7.209, 7.196, 3.636], [4.757, 5.836, 7.968], [10.687, 7.252, 5.507], [2.313, 2.984, 1.742], [5.701, 10.756, 3.929], [1.352, 7.054, 7.863], [2.542, 7.612, 10.405], [4.986, 3.533, 9.447], [4.842, 8.256, 10.595], [3.853, 3.915, 6.59], [3.201, 1.746, 8.243], [6.945, 7.787, 8.78], [1.251, 2.49, 10.036], [5.075, 10.281, 9.077], [0.753, 5.502, 3.725], [8.008, 1.849, 3.042], [5.353, 6.053, 5.433], [9.73, 6.183, 9.843], [2.228, 4.94, 9.059], [8.389, 0.261, 0.933], [7.487, 6.586, 6.561], [5.205, 2.785, 1.867], [8.132, 3.099, 0.715], [7.851, 0.683, 6.088], [7.102, 3.863, 6.17], [0.002, 8.364, 10.508], [2.219, 2.617, 4.359], [0.635, 5.844, 0.861], [9.66, 5.142, 7.26], [5.032, 6.721, 2.183], [9.485, 8.257, 7.76], [6.764, 4.66, 3.017], [5.219, 2.683, 4.636], [3.395, 4.958, 0.686], [6.637, 9.088, 6.235], [6.262, 5.298, 0.469], [3.44, 9.334, 2.09], [3.985, 1.587, 10.732], [7.87, 10.309, 9.124], [3.742, 4.631, 3.257], [8.47, 9.637, 3.842], [2.614, 6.61, 5.407], [7.448, 4.531, 8.657], [9.725, 3.011, 5.767], [3.816, 0.564, 5.711], [9.2, 2.109, 8.286], [10.633, 0.891, 4.138], [1.743, 9.227, 4.773], [1.429, 4.248, 6.464], [4.663, 8.44, 4.441], [5.795, 1.944, 7.485], [10.542, 0.225, 9.768], [0.291, 0.253, 1.746], [1.0, 1.439, 6.884], [10.551, 8.307, 2.442], [7.722, 8.042, 0.8], [8.72, 5.745, 1.707], [3.159, 0.869, 2.79], [9.034, 4.999, 4.29]], "Sn": [[1.121, 1.8, 2.838], [8.56, 6.51, 8.274], [0.946, 7.578, 3.843], [4.039, 6.523, 4.041], [6.705, 1.522, 1.449], [5.695, 7.433, 7.141], [8.279, 9.819, 7.202], [2.695, 2.321, 6.287], [3.52, 10.081, 4.113], [0.559, 8.659, 6.842], [3.016, 3.367, 10.249], [3.421, 9.015, 9.163], [8.756, 1.188, 9.932], [10.655, 4.91, 5.492], [2.771, 5.622, 7.169], [9.293, 0.205, 2.79], [1.839, 4.899, 2.145], [5.604, 4.023, 7.538], [6.549, 9.221, 10.319], [8.72, 3.879, 2.547], [1.397, 0.943, 8.813], [1.031, 6.438, 9.769], [6.654, 9.006, 4.178], [5.937, 1.182, 5.607], [9.735, 7.223, 0.949], [7.187, 5.463, 4.857]]}}, "run_times": ["r²SCAN response to a field in our DFT code, 4 runs (98 to 103 atoms): 28 to 30 s each on one H100."]}